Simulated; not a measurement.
{"series": "Wet etching by HF, with 3 further water molecules: Ge–SiH₃, with H or SiH₃ on the centre", "what_changes": "the number of SiH₃ groups on the centre", "about": "These values are gathered from the members' own records, and the series may have further members that aren't given here. A pair of members is compared in the methods that have both. The methods disagree on it if two put it in opposite orders, each by more than any stated margin, and it's otherwise too close to tell if one is within that margin. Signs are counted likewise. A percentage is null where the mean size is within the margin. Agreement between methods doesn't show that they're right.", "quantities": [{"quantity": "the free-energy barrier at 25 °C, in kJ/mol, as the largest rise from the separate reactants, their complex or an intermediate", "methods_and_checks": ["Each cluster is a free molecule, whose name gives the bond that breaks after a dash, or as atoms 1 and 2 of its SMILES, and one step's rate isn't a film's etch rate. The functionals' values are def2-TZVPD single points by PySCF 2.15.1, in SMD water unless another continuum is named, on B3LYP-D4's structures, which a learned potential proposed, and with B3LYP-D4's vibrations. Any CCSD(T) is Psi4 1.11's DLPNO, with MP2's correction to the basis limit and ωB97M-V's solvation. The separate reactants are the cluster alone, and the etchant with its waters, each at 1 mol/L but for water, which is pure. Every method's barrier is along the path whose top is the lowest found by ωB97M-V, though it may start from a minimum beside that path, and every method's highest free energy is on that same path, which needn't be the lowest by the other methods. These calculations missed their check against measurements. ωB97M-V's barriers are 13 kJ/mol (17%) off on average for molecules in water, and order 49 of 53 clearly different pairs rightly, but its differences are about as far off as the measured ones are large. Against films' etch rates it's 27 kJ/mol (30%) off for Si, Ge and their compounds, and 44 (54%) too low for metals' oxides. It orders only 24 of 35 clear pairs of films rightly, and wrongly makes nitride faster than silica in dilute HF, and Ge slower than Si in H₂O₂."], "members": [{"member": "GeH₃–SiH₃", "note": "Direct.", "ωB97M-V": 169.6, "PBE0-D3(BJ)": 168.1, "r²SCAN-D4": 166.6, "LC-ωPBE-D3(BJ)": 177.5, "CCSD(T)": 186.8, "ωB97M-V in C-PCM": 185.1}, {"member": "GeH₂(SiH₃)–SiH₃", "note": "Direct.", "ωB97M-V": 173.9, "PBE0-D3(BJ)": 172.6, "r²SCAN-D4": 169.3, "LC-ωPBE-D3(BJ)": 180.8, "CCSD(T)": 192.5, "ωB97M-V in C-PCM": 182.8}, {"member": "GeH(SiH₃)₂–SiH₃", "note": "Direct.", "ωB97M-V": 187.2, "PBE0-D3(BJ)": 185.9, "r²SCAN-D4": 179.4, "LC-ωPBE-D3(BJ)": 195.2, "ωB97M-V in C-PCM": 198.6}, {"member": "Ge(SiH₃)₃–SiH₃", "note": "Direct.", "ωB97M-V": 202.8, "PBE0-D3(BJ)": 202.5, "r²SCAN-D4": 198.5, "LC-ωPBE-D3(BJ)": 213.2, "ωB97M-V in C-PCM": 216.8}], "agreement": {"margin": 4.0, "all methods": {"on_each_member's_sign": {"agree": 4, "disagree": 0}, "on_each_pair's_order": {"agree": 5, "disagree": 0, "too_close_to_tell": 1}}, "PBE0-D3(BJ) against ωB97M-V": {"on_each_member's_sign": {"agree": 4, "disagree": 0}, "on_each_pair's_order": {"agree": 6, "disagree": 0}, "mean_difference": -1.1, "mean_absolute_difference_as_percent_of_the_mean_size": 0.6, "mean_absolute_difference_in_changes_between_members_as_percent_of_their_mean_size": 3.2}, "r²SCAN-D4 against ωB97M-V": {"on_each_member's_sign": {"agree": 4, "disagree": 0}, "on_each_pair's_order": {"agree": 5, "disagree": 0, "too_close_to_tell": 1}, "mean_difference": -4.92, "mean_absolute_difference_as_percent_of_the_mean_size": 2.7, "mean_absolute_difference_in_changes_between_members_as_percent_of_their_mean_size": 13.0}, "LC-ωPBE-D3(BJ) against ωB97M-V": {"on_each_member's_sign": {"agree": 4, "disagree": 0}, "on_each_pair's_order": {"agree": 5, "disagree": 0, "too_close_to_tell": 1}, "mean_difference": 8.3, "mean_absolute_difference_as_percent_of_the_mean_size": 4.5, "mean_absolute_difference_in_changes_between_members_as_percent_of_their_mean_size": 9.4}, "ωB97M-V in C-PCM against ωB97M-V": {"on_each_member's_sign": {"agree": 4, "disagree": 0}, "on_each_pair's_order": {"agree": 5, "disagree": 0, "too_close_to_tell": 1}, "mean_difference": 12.5, "mean_absolute_difference_as_percent_of_the_mean_size": 6.8, "mean_absolute_difference_in_changes_between_members_as_percent_of_their_mean_size": 19.8}, "CCSD(T) against ωB97M-V": {"on_each_member's_sign": {"agree": 2, "disagree": 0}, "on_each_pair's_order": {"agree": 1, "disagree": 0}, "mean_difference": 17.9, "mean_absolute_difference_as_percent_of_the_mean_size": 10.4, "mean_absolute_difference_in_changes_between_members_as_percent_of_their_mean_size": 32.6}}}, {"quantity": "the path's highest free energy above the separate reactants at 25 °C, in kJ/mol", "methods_and_checks": ["Each cluster is a free molecule, whose name gives the bond that breaks after a dash, or as atoms 1 and 2 of its SMILES, and one step's rate isn't a film's etch rate. The functionals' values are def2-TZVPD single points by PySCF 2.15.1, in SMD water unless another continuum is named, on B3LYP-D4's structures, which a learned potential proposed, and with B3LYP-D4's vibrations. Any CCSD(T) is Psi4 1.11's DLPNO, with MP2's correction to the basis limit and ωB97M-V's solvation. The separate reactants are the cluster alone, and the etchant with its waters, each at 1 mol/L but for water, which is pure. Every method's barrier is along the path whose top is the lowest found by ωB97M-V, though it may start from a minimum beside that path, and every method's highest free energy is on that same path, which needn't be the lowest by the other methods. These calculations missed their check against measurements. ωB97M-V's barriers are 13 kJ/mol (17%) off on average for molecules in water, and order 49 of 53 clearly different pairs rightly, but its differences are about as far off as the measured ones are large. Against films' etch rates it's 27 kJ/mol (30%) off for Si, Ge and their compounds, and 44 (54%) too low for metals' oxides. It orders only 24 of 35 clear pairs of films rightly, and wrongly makes nitride faster than silica in dilute HF, and Ge slower than Si in H₂O₂."], "members": [{"member": "GeH₃–SiH₃", "ωB97M-V": 169.6, "PBE0-D3(BJ)": 168.1, "r²SCAN-D4": 166.6, "LC-ωPBE-D3(BJ)": 177.5, "CCSD(T)": 186.8, "ωB97M-V in C-PCM": 185.1}, {"member": "GeH₂(SiH₃)–SiH₃", "ωB97M-V": 173.9, "PBE0-D3(BJ)": 172.6, "r²SCAN-D4": 169.3, "LC-ωPBE-D3(BJ)": 180.8, "CCSD(T)": 192.5, "ωB97M-V in C-PCM": 182.8}, {"member": "GeH(SiH₃)₂–SiH₃", "ωB97M-V": 187.2, "PBE0-D3(BJ)": 185.9, "r²SCAN-D4": 179.4, "LC-ωPBE-D3(BJ)": 195.2, "ωB97M-V in C-PCM": 198.6}, {"member": "Ge(SiH₃)₃–SiH₃", "ωB97M-V": 202.8, "PBE0-D3(BJ)": 202.5, "r²SCAN-D4": 198.5, "LC-ωPBE-D3(BJ)": 213.2, "ωB97M-V in C-PCM": 216.8}], "agreement": {"margin": 4.0, "all methods": {"on_each_member's_sign": {"agree": 4, "disagree": 0}, "on_each_pair's_order": {"agree": 5, "disagree": 0, "too_close_to_tell": 1}}, "PBE0-D3(BJ) against ωB97M-V": {"on_each_member's_sign": {"agree": 4, "disagree": 0}, "on_each_pair's_order": {"agree": 6, "disagree": 0}, "mean_difference": -1.1, "mean_absolute_difference_as_percent_of_the_mean_size": 0.6, "mean_absolute_difference_in_changes_between_members_as_percent_of_their_mean_size": 3.2}, "r²SCAN-D4 against ωB97M-V": {"on_each_member's_sign": {"agree": 4, "disagree": 0}, "on_each_pair's_order": {"agree": 5, "disagree": 0, "too_close_to_tell": 1}, "mean_difference": -4.92, "mean_absolute_difference_as_percent_of_the_mean_size": 2.7, "mean_absolute_difference_in_changes_between_members_as_percent_of_their_mean_size": 13.0}, "LC-ωPBE-D3(BJ) against ωB97M-V": {"on_each_member's_sign": {"agree": 4, "disagree": 0}, "on_each_pair's_order": {"agree": 5, "disagree": 0, "too_close_to_tell": 1}, "mean_difference": 8.3, "mean_absolute_difference_as_percent_of_the_mean_size": 4.5, "mean_absolute_difference_in_changes_between_members_as_percent_of_their_mean_size": 9.4}, "ωB97M-V in C-PCM against ωB97M-V": {"on_each_member's_sign": {"agree": 4, "disagree": 0}, "on_each_pair's_order": {"agree": 5, "disagree": 0, "too_close_to_tell": 1}, "mean_difference": 12.5, "mean_absolute_difference_as_percent_of_the_mean_size": 6.8, "mean_absolute_difference_in_changes_between_members_as_percent_of_their_mean_size": 19.8}, "CCSD(T) against ωB97M-V": {"on_each_member's_sign": {"agree": 2, "disagree": 0}, "on_each_pair's_order": {"agree": 1, "disagree": 0}, "mean_difference": 17.9, "mean_absolute_difference_as_percent_of_the_mean_size": 10.4, "mean_absolute_difference_in_changes_between_members_as_percent_of_their_mean_size": 32.6}}}, {"quantity": "the free energy of the whole reaction with the neutral reagent, between separate molecules with no explicit water at 25 °C, in kJ/mol", "methods_and_checks": ["Each cluster is a free molecule, whose name gives the bond that breaks after a dash, or as atoms 1 and 2 of its SMILES, and one step's rate isn't a film's etch rate. The functionals' values are def2-TZVPD single points by PySCF 2.15.1, in SMD water unless another continuum is named, on B3LYP-D4's structures, which a learned potential proposed, and with B3LYP-D4's vibrations. Any CCSD(T) is Psi4 1.11's DLPNO, with MP2's correction to the basis limit and ωB97M-V's solvation. The separate reactants are the cluster alone, and the etchant with its waters, each at 1 mol/L but for water, which is pure.", "Against eight measured equilibria, ωB97M-V's net reactions are 28 kJ/mol (109%) too favourable for the four in which HF replaces a borate's OH, and 6 (47%) off on average for the rest.", "Against the NBS tables (Wagman et al., J. Phys. Chem. Ref. Data 11, Suppl. 2, 1982), ωB97M-V in SMD hydrates a lone HF 14 kJ/mol (43%) too weakly, and a water 4 kJ/mol (16%) too strongly, which by itself makes the side with HF too high."], "members": [{"member": "GeH₃–SiH₃", "ωB97M-V": -43.1, "PBE0-D3(BJ)": -25.7, "r²SCAN-D4": -37.9, "LC-ωPBE-D3(BJ)": -34.5, "CCSD(T)": -32.4, "ωB97M-V in C-PCM": -38.1}, {"member": "GeH₂(SiH₃)–SiH₃", "ωB97M-V": -35.2, "PBE0-D3(BJ)": -17.0, "r²SCAN-D4": -30.0, "LC-ωPBE-D3(BJ)": -25.3, "CCSD(T)": -23.0, "ωB97M-V in C-PCM": -32.1}, {"member": "GeH(SiH₃)₂–SiH₃", "ωB97M-V": -25.9, "PBE0-D3(BJ)": -7.2, "r²SCAN-D4": -21.2, "LC-ωPBE-D3(BJ)": -14.5, "CCSD(T)": -12.6, "ωB97M-V in C-PCM": -24.1}, {"member": "Ge(SiH₃)₃–SiH₃", "ωB97M-V": -15.7, "PBE0-D3(BJ)": 3.3, "r²SCAN-D4": -11.9, "LC-ωPBE-D3(BJ)": -2.5, "CCSD(T)": -1.6, "ωB97M-V in C-PCM": -15.0}], "agreement": {"margin": 4.0, "all methods": {"on_each_member's_sign": {"agree": 3, "disagree": 0, "too_close_to_tell": 1}, "on_each_pair's_order": {"agree": 6, "disagree": 0}}, "PBE0-D3(BJ) against ωB97M-V": {"on_each_member's_sign": {"agree": 3, "disagree": 0, "too_close_to_tell": 1}, "on_each_pair's_order": {"agree": 6, "disagree": 0}, "mean_difference": 18.3, "mean_absolute_difference_as_percent_of_the_mean_size": 61.1, "mean_absolute_difference_in_changes_between_members_as_percent_of_their_mean_size": 5.8}, "r²SCAN-D4 against ωB97M-V": {"on_each_member's_sign": {"agree": 4, "disagree": 0}, "on_each_pair's_order": {"agree": 6, "disagree": 0}, "mean_difference": 4.73, "mean_absolute_difference_as_percent_of_the_mean_size": 15.8, "mean_absolute_difference_in_changes_between_members_as_percent_of_their_mean_size": 5.1}, "LC-ωPBE-D3(BJ) against ωB97M-V": {"on_each_member's_sign": {"agree": 3, "disagree": 0, "too_close_to_tell": 1}, "on_each_pair's_order": {"agree": 6, "disagree": 0}, "mean_difference": 10.8, "mean_absolute_difference_as_percent_of_the_mean_size": 35.9, "mean_absolute_difference_in_changes_between_members_as_percent_of_their_mean_size": 16.7}, "CCSD(T) against ωB97M-V": {"on_each_member's_sign": {"agree": 3, "disagree": 0, "too_close_to_tell": 1}, "on_each_pair's_order": {"agree": 6, "disagree": 0}, "mean_difference": 12.6, "mean_absolute_difference_as_percent_of_the_mean_size": 42.0, "mean_absolute_difference_in_changes_between_members_as_percent_of_their_mean_size": 12.3}, "ωB97M-V in C-PCM against ωB97M-V": {"on_each_member's_sign": {"agree": 4, "disagree": 0}, "on_each_pair's_order": {"agree": 6, "disagree": 0}, "mean_difference": 2.65, "mean_absolute_difference_as_percent_of_the_mean_size": 8.8, "mean_absolute_difference_in_changes_between_members_as_percent_of_their_mean_size": 15.5}}}]}